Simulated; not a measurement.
{"formula": "RbZnBe3F9", "space_group": "P-6c2", "property": "band gap under pressure", "method": {"name": "r²SCAN, from cells of slightly less and more volume with the shape and atoms relaxed, at 0 K", "program": "dft", "known_error": "In our tests of r²SCAN on nine mostly stiff crystals without moments, the gap's dE/d ln V was on average 1.0 eV from the measured one and its dE/dP 7 meV per GPa, though a soft crystal's error per GPa can be many times that."}, "notes": ["The remaining notes are on the crystal's structure and ground state.", "The gap of a halide in r²SCAN is typically 25 to 35% too narrow, by our tests."], "caution": "Some of these results are doubtful; see the notes after them.", "values": {"gap_slope_with_pressure_meV_per_GPa": 14.0, "gap_slope_with_log_volume_eV": -0.75, "least_direct_gap_slope_with_log_volume_eV": -0.69, "hydrostatic_bulk_modulus_GPa": 53.6}, "structure": {"cell": {"a": 6.675, "c": 9.674}, "sites": [["Rb", "2a", 0, 0, 0], ["Zn", "2c", "1/3", "2/3", 0], ["Be", "6k", 0.4561, 0.0559, 0.25], ["F", "6k", 0.4249, 0.2766, 0.25], ["F", "12l", 0.0817, 0.4213, 0.1192]], "relaxed_in": "r²SCAN", "starting_structure": "a calculated one from the Materials Project"}, "ground_state": {"method": "r²SCAN", "program": "dft", "energy_above_hull_meV_per_atom": 0, "band_gap_eV": 7.03, "magnetic_order": "none"}, "notes_on_the_results": {"notes": ["With 2% less and more volume (steps of 0.02 in ln V), and the shape and atoms relaxed, the pressure changes by +1.13 and −1.02 GPa, which is a bulk modulus of 53.6 GPa. Each 1% of volume changes a by 0.34% and c by 0.32%.", "The r²SCAN gap changes by +14 meV when squeezed and by −16 meV when stretched, so dE/d ln V is −0.75 eV and dE/dP is 14.0 meV per GPa.", "The least direct gap changes by +13 meV when squeezed and by −15 meV when stretched, so its dE/d ln V is −0.69 eV and its dE/dP is 12.9 meV per GPa.", "A slope of under 1 eV in the volume is within the method's error, so even its sign is unsure."]}, "run_times": {"this_property": ["r²SCAN relaxation in a fixed cell, 5 runs (28 atoms, 144 k-points): from 16 s (1 step) to 33 s (4 steps) on 16 vCPUs (AMD EPYC), summing to 2.0 min.", "r²SCAN single point with band energies, 3 runs (28 atoms, 48 k-points, bands at 34 k-points): 12 to 16 s each on 16 vCPUs (AMD EPYC), summing to 41 s.", "Together these used 43 vCPU-minutes."]}}